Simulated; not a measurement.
{"formula": "InSbSe", "space_group": "Cm", "property": "Raman spectrum", "method": {"name": "harmonic modes at Γ, from force constants by displacements in r²SCAN+rVV10, and Born charges and Raman tensors by perturbation theory in r²SCAN, with Placzek's formula for a powder's areas at 532 nm and 300 K, off resonance", "program": "The DFT code, with our own scripts for the modes, their symmetries and their areas", "known_error": "In our tests on 40 insulators, half of 110 measured Raman lines were met within 1.4%, and nine in ten within 7%; the line of largest area was the one that is measured strongest in 8 of 10 crystals (whose spectra we took from memory), and no efficiency was set against a measured one."}, "notes": ["Strongest means of largest area. Widths aren't calculated, and a narrow line may stand taller.", "Only a few kinds of bond are examined in naming a mode's motion, so it may also stretch others.", "Stability away from Γ wasn't calculated.", "The values leave out spin–orbit coupling.", "The remaining notes are on the crystal's structure and ground state.", "Without spin–orbit coupling, a narrow gap in r²SCAN+rVV10 of a compound of Sb, Te, Hg or Tl can be too wide as well as too narrow."], "caution": "Some of these results are doubtful; see the notes after them.", "structure": {"cell": {"a": 12.872, "b": 4.129, "c": 7.381, "beta": 115.65}, "sites": [["In", "2a", 0, 0, 0], ["In", "2a", 0.2273, 0, 0.6477], ["Sb", "2a", 0.2315, 0, 0.0343], ["Sb", "2a", 0.8854, 0, 0.2563], ["Se", "2a", 0.4497, 0, 0.7414], ["Se", "2a", 0.6363, 0, 0.4209]], "relaxed_in": "r²SCAN+rVV10", "starting_structure": "a calculated one from the Alexandria database"}, "values": {"lines_allowed_by_symmetry": 15, "strongest_line_cm-1": 111, "strongest_line_percent_of_area": 28, "strongest_line_efficiency_1e-9_per_cm_per_sr": 24000, "total_efficiency_1e-9_per_cm_per_sr": 87000, "lines": [{"frequency_cm-1": 46, "symmetry": "A′", "area_percent_of_strongest": null, "kinetic_energy_and_motion": "In 48%, Sb 38%"}, {"frequency_cm-1": 50, "symmetry": "A″", "area_percent_of_strongest": null, "kinetic_energy_and_motion": "In 42%, Sb 42%, Se 16%"}, {"frequency_cm-1": 55, "symmetry": "A″", "area_percent_of_strongest": 71, "kinetic_energy_and_motion": "In 54%, Se 27%, Sb 19%"}, {"frequency_cm-1": 63, "symmetry": "A′", "area_percent_of_strongest": 50, "kinetic_energy_and_motion": "Se 75%, In 16%"}, {"frequency_cm-1": 79, "symmetry": "A′", "area_percent_of_strongest": 11, "kinetic_energy_and_motion": "Se 47%, In 46%"}, {"frequency_cm-1": 111, "symmetry": "A′", "area_percent_of_strongest": 100, "kinetic_energy_and_motion": "Sb 53%, In 27%, Se 19%"}, {"frequency_cm-1": 140, "symmetry": "A′", "area_percent_of_strongest": 22, "kinetic_energy_and_motion": "Sb 42%, Se 38%, In 20%"}, {"frequency_cm-1": 154, "symmetry": "A′", "area_percent_of_strongest": 26, "kinetic_energy_and_motion": "Sb 42%, Se 39%, In 19%"}, {"frequency_cm-1": 157, "symmetry": "A″", "area_percent_of_strongest": 9, "kinetic_energy_and_motion": "Se 67%, In 31%; stretches In–Se"}, {"frequency_cm-1": 168, "symmetry": "A″", "area_percent_of_strongest": 27, "kinetic_energy_and_motion": "Sb 98%"}, {"frequency_cm-1": 175, "symmetry": "A′", "area_percent_of_strongest": 4, "kinetic_energy_and_motion": "Se 41%, Sb 33%, In 26%; stretches In–Se"}, {"frequency_cm-1": 186, "symmetry": "A′", "area_percent_of_strongest": 15, "kinetic_energy_and_motion": "In 49%, Se 29%, Sb 22%"}, {"frequency_cm-1": 198, "symmetry": "A″", "area_percent_of_strongest": 9, "kinetic_energy_and_motion": "Se 64%, In 35%; stretches In–Se"}, {"frequency_cm-1": 200, "symmetry": "A′", "area_percent_of_strongest": 7, "kinetic_energy_and_motion": "Sb 69%, In 23%"}, {"frequency_cm-1": 202, "symmetry": "A′", "area_percent_of_strongest": 5, "kinetic_energy_and_motion": "In 53%, Se 40%; stretches In–Se"}], "optical_modes_by_where_symmetry_allows_them": {"Raman and infrared": "10A′ + 5A″"}, "mean_electronic_permittivity": 12.03}, "ground_state": {"method": "r²SCAN+rVV10", "program": "dft", "energy_above_hull_meV_per_atom": 31, "magnetic_order": "none"}, "notes_on_the_results": {"notes": ["Its lines under 50 cm⁻¹ aren't counted among the strongest, in the shares or in the efficiencies. They lie close to the laser's own line, and their areas go nearly as the inverse square of an unsure frequency. As calculated, and in percent of the strongest line above 50 cm⁻¹, those areas are 11 at 46 and 8 at 50 cm⁻¹.", "The line at 55 cm⁻¹ is 71% as strong as the strongest, so the calculation's error could make them change places.", "In the vibration at 111 cm⁻¹, with the largest move of an atom taken as 0.1 Å, the first-order changes of length include 0.00 to +0.02 Å for In–Se (2.60 to 2.69 Å long, and changing most at 2.69), +0.03 to +0.08 Å for In–Sb (2.83 to 2.88 Å long, and changing most at 2.88) and +0.02 Å for Sb–Sb (2.84 Å long).", "For the three strongest lines above 50 cm⁻¹, the sites with at least 15% of the kinetic energy are: Sb2 (46%) in the A′ line at 111 cm⁻¹; In2 (45%) and Se2 (24%) in the A″ line at 55 cm⁻¹; Se2 (74%) in the A′ line at 63 cm⁻¹. An element's sites are numbered in the structure's order.", "With a least direct gap of only 1.02 eV in r²SCAN+rVV10, the Raman strengths are rough, and in our test a gap of 1.2 eV gave ZnO the wrong strongest line. They grow fast as a gap narrows, so any error in the gap shows in them, and a laser of 2.33 eV that is near the real gap, or above it, gives other strengths, by resonance.", "Polar modes are given at their transverse frequencies, with only the Raman area that is scattered within about 15 cm⁻¹ of those. Their longitudinal and oblique waves scatter at other frequencies, up to 215 cm⁻¹, and are left out of the lines, the total and the shares."]}, "run_times": {"this_property": ["r²SCAN+rVV10 finite-difference Γ-point phonons with their ground state (6 atoms, 144 k-points): 96 s on 16 vCPUs (Intel Xeon).", "r²SCAN DFPT permittivity and Born charges with their ground state (6 atoms, 144 k-points, 864-point k-mesh for the density and further k-points of its own for the field's response): 79 s on 16 vCPUs (AMD EPYC).", "r²SCAN DFPT Raman tensors and χ⁽²⁾ with their ground state (6 atoms, 108 k-points, 847-point k-mesh for the density and further k-points of its own for the field's response): 11 min on 16 vCPUs (Intel Xeon).", "Together these used 3.7 vCPU-hours."]}}